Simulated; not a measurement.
{"formula": "Cu3In2GaSe6", "space_group": "C2", "property": "surface energy and band edges", "of": {"face": "(1 1 0)", "terminations": ["Cu, with Se at 0.17 Å, In at 0.50 Å and Se at 0.78 Å beneath it as cut", "Se, with Cu at 0.37 Å, Se at 0.59 Å and In at 0.90 Å beneath it as cut"]}, "method": {"name": "r²SCAN on a slab", "program": "dft"}, "notes": ["The cut breaks 5.6 Cu–Se (2.41 to 2.43 Å), 2.3 In–Se (2.61 to 2.62 Å) and 1.1 Ga–Se (2.45 Å) bonds per nm², for the two new faces together.", "The slab's two sides differ, so its energy and stress are their means, and any pair of numbers is in the order of the terminations.", "The slab is bare and stoichiometric. A learned potential (PET-OMat) chose its cut.", "The remaining notes are on the crystal's structure and ground state.", "r²SCAN puts Cu's and Ag's filled d levels too high, so such a compound's gap is typically 0.6 to 1.1 eV too narrow, and can close."], "caution": "Some of these results are doubtful; see the notes after them.", "structure": {"cell": {"a": 8.107, "b": 11.491, "c": 12.828, "beta": 108.41}, "sites": [["Cu", "2a", 0, 0, 0], ["Cu", "2b", 0, 0.2508, 0.5], ["Cu", "4c", 0.1661, 0.502, 0.3288], ["Cu", "4c", 0.1717, 0.7517, 0.8412], ["In", "2a", 0, 0.501, 0], ["In", "2b", 0, 0.7516, 0.5], ["In", "4c", 0.1656, 1.0014, 0.3295], ["Ga", "4c", 0.1659, 0.2509, 0.8318], ["Se", "4c", 0.0745, 0.6287, 0.6802], ["Se", "4c", 0.0765, 0.8686, 0.1552], ["Se", "4c", 0.089, 0.3692, 0.1752], ["Se", "4c", 0.0968, 0.1321, 0.6652], ["Se", "4c", 0.2306, 0.3798, 0.4897], ["Se", "4c", 0.2326, 0.1303, -0.0034]], "relaxed_in": "r²SCAN", "starting_structure": "a calculated one from the Materials Project", "slab": {"atoms": 72, "thickness_A": 19.2, "surface_cell": {"a": 7.03, "b": 12.83, "gamma": 100.5}}}, "values": {"mean_surface_energy_J_per_m2": null, "ionisation_energy_eV": null, "electron_affinity_eV": null}, "ground_state": {"method": "r²SCAN", "program": "dft", "energy_above_hull_meV_per_atom": 4, "magnetic_order": "none"}, "notes_on_the_results": {"notes": ["Those differ slightly, which adds to the error of any difference between the runs, and can by itself fail a check.", "As cut, the slab seems to have an electric field inside, from a polar cut or from charge that passes between its sides, and it wasn't relaxed. Another termination of this face needn't have one. Such a field tilts a slab's levels, and makes its energy depend on its thickness. So its figures are unreliable, and none is given as a value."], "on_the_method": {"known_error": "None applies, since it gives no value."}}, "run_times": {"this_property": ["The learned potential PET-OMat, first guess at the structure, which DFT may not use (24 atoms): 8 s on 4 vCPUs (AMD EPYC).", "The learned potential PET-OMat, screening and relaxations of candidate slabs, 6 runs: from 72 s (at most 128 atoms, 1 face) to 10 min (at most 128 atoms, 15 faces) on 16 vCPUs (AMD EPYC), summing to 23 min.", "r²SCAN single point, 30 runs: from 21 s (24 atoms, 16 k-points, cell with vacuum) to 18 min (144 atoms, 24 k-points, cell with vacuum) on 16 vCPUs (AMD EPYC), summing to 1.9 h.", "r²SCAN single point, 2 runs (24 atoms, 9 k-points, cell with vacuum): 43 to 45 s each on 4 vCPUs (AMD EPYC).", "r²SCAN relaxation in a fixed cell, 6 runs (cell with vacuum): from 40 s (24 atoms, 16 k-points, 4 steps) to 2.7 min (120 atoms, 4 k-points, 5 steps) on 16 vCPUs (AMD EPYC), summing to 8.9 min.", "r²SCAN single point with band energies, 4 runs: from 21 s (24 atoms, 45 k-points, bands at 1 k-point) to 9.5 min (120 atoms, 9 k-points, bands at 14 k-points, cell with vacuum) on 16 vCPUs (AMD EPYC), summing to 13 min.", "r²SCAN single point with band energies (24 atoms, 30 k-points, bands at 1 k-point): 58 s on 4 vCPUs (AMD EPYC).", "HSE06 single point (24 atoms, 30 k-points): 54 s on 32 vCPUs (AMD EPYC).", "HSE06 single point, 3 runs (cell with vacuum): from 83 s (24 atoms, 9 k-points) to 8.2 min (72 atoms, 4 k-points) on 16 vCPUs (AMD EPYC), summing to 11 min.", "HSE06 single point (24 atoms, 30 k-points): 11 min on 32 vCPUs (Intel Xeon).", "HSE06 single point with band energies (24 atoms, 30 k-points, bands at 5 k-points): 76 s on 32 vCPUs (AMD EPYC).", "Together these used 53 vCPU-hours.", "These runs were for 7 cuts of its faces together."]}}